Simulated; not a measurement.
{"title": "The residual resistivity of Ir (fcc) with Sb on sites of Ir, 2.9 for each 100 of all its sites", "composition, at.%": {"Ir": 97.1, "Sb": 2.9}, "the perfect crystal": "Ir (fcc), Fm-3m (225)", "series": ["The residual resistivity of Ir (fcc) with Sb on sites of Ir", "The residual resistivity of Ir (fcc) with defects, about 3 for each 100 of all the crystal's sites", "The residual resistivity of metals with Sb on sites of the host, about 3 for each 100 of all the crystal's sites"], "method": "The Kubo–Greenwood formula, summed by our own script on the levels and velocities of plane-wave PAW DFT in VASP 6.6.1, in r²SCAN, PBEsol and LDA, all on structures that PBEsol relaxed at 400 eV on 2×2×2 k-points. Each method has one self-consistent run on each cell, on 8 other inequivalent k-points, at 400 eV, with a Gaussian smearing of 0.1 eV and the PBE PAW datasets Sb and Ir. The runs have no spin, and no moments were tried. A periodic cell conducts perfectly by itself, so each one's conductivity, as a mean over directions, was summed with an added scattering rate η of 0.1 to 0.5 eV (a Lorentzian's half width), and fitted to 1/(ρ + aη) + cη. The result is the cells' mean ρ, and the extrapolation is our own. The atoms are at rest, so it leaves out phonons, as well as grain boundaries, surfaces, spin–orbit coupling and localisation beyond the cell.", "structures found by": "Three supercells of different shapes each had 208 Ir sites. In each, 6 random Ir atoms were replaced by Sb. Each cell was shaken and relaxed on the learned potential PET-MAD, and PBEsol then relaxed its atoms and its cell. The disorder is frozen in, and wasn't annealed. We didn't calculate whether the crystal would hold so much, or would hold it in this form, so a real film may instead have other defects, clusters or a second phase.", "our tests": "We compared about 680 of our results with about 3 defects for each 100 sites, in PBEsol, with the dilute limit by another method and program, which they needn't match exactly. In hosts with ample carriers, about 530 defects with no spin gave a median of 0.99 times that limit, with four fifths between 0.78 and 1.22 times, and all between 0.3 and 2.5. Another 70 weak scatterers, whose limit is under 5 µΩ·cm, gave 0.8 to 2.3 times, and 34 that were run with spin 0.2 to 1.9. In semimetals and other hosts with few carriers, 46 gave 0.1 to 3.3 times. That leaves out the cases that we call unresolved and ten whose guests lay in another place, and no larger amount was compared. The functionals share these errors, so their spread is no bound on them.", "lab check": "This method narrowly passed its lab check on crystals. r²SCAN (or PBEsol, for three with moments) was off by a factor of 1.32 on average, where our limit for passing is 1.35, against the measured residual resistivities of 21 crystals with 2 to 26% of vacancies or solutes. It gave 0.6 to 1.3 times the measured value, but 3.5 times for one nitride whose perfect crystal is unstable. It put in the right order all ten pairs that differ only in amount, and whose measured values differ by over 20%. None had interstitials or exchanged atoms, and none was of NiAl, TiN, Ru, Mo, Rh or Ir.", "results": {"r²SCAN": {"the residual resistivity, in µΩ·cm": 13.2, "the same from each cell alone, µΩ·cm": [12.3, 13.9, 13.6], "the same from η of 0.2 to 0.6 eV, µΩ·cm": 13.8, "the same for the perfect crystal, which should give zero, µΩ·cm": 0.1, "states at the Fermi level, per eV and atom": 0.85, "the perfect crystal's states there": 0.81}, "PBEsol": {"the residual resistivity, in µΩ·cm": 13.3, "the same from each cell alone, µΩ·cm": [12.5, 13.6, 14.0], "the same from η of 0.2 to 0.6 eV, µΩ·cm": 14.0, "the same for the perfect crystal, which should give zero, µΩ·cm": 0.1, "states at the Fermi level, per eV and atom": 0.89, "the perfect crystal's states there": 0.84}, "LDA": {"the residual resistivity, in µΩ·cm": 13.2, "the same from each cell alone, µΩ·cm": [12.3, 13.4, 13.8], "the same from η of 0.2 to 0.6 eV, µΩ·cm": 13.8, "the same for the perfect crystal, which should give zero, µΩ·cm": 0.1, "states at the Fermi level, per eV and atom": 0.89, "the perfect crystal's states there": 0.84}}, "the methods' range, as % of their mean": 1, "the resistivity over the number of defects for each 100 of all the sites, µΩ·cm": {"r²SCAN": 4.6, "PBEsol": 4.6, "LDA": 4.6}, "each element's rough share of the states at the Fermi level within the atoms' spheres, in r²SCAN, %": {"Ir": 100, "Sb": 0}, "the relaxed cells, in PBEsol": {"density, g/cm³": 22.2, "the perfect crystal's density, g/cm³": 22.6, "swelling over the perfect crystal with as many sites, % by volume (unsure by 0.5 points or more)": 1.1, "the largest principal strain of any cell against the perfect crystal, at equal volumes, % (unsure by up to 2 points)": 0.1, "rms move of the atoms from their sites, Å": 0.03, "shortest and typical distance from an atom of the first element to the nearest of the second, Å": {"Sb–Sb": [2.99, 4.54], "Sb–Ir": [2.65, 2.72], "Ir–Ir": [2.65, 2.69]}}, "the first cell": {"vectors, Å": [[3.851, -9.624, 9.623], [3.847, -7.701, -11.548], [13.46, 5.769, 0.003]], "atoms, Å": [["Sb", 15.38, -0.02, -3.86], ["Sb", 11.54, -7.7, 7.68], ["Sb", 3.84, -2.03, -2.01], ["Sb", 11.53, 1.92, 1.95], ["Sb", 3.85, 0.21, -0.01], ["Sb", 3.85, -2.03, 2.01], ["Ir", 17.34, -3.83, -9.61], ["Ir", 17.34, -5.8, -7.66], ["Ir", 17.31, -7.71, -5.76], ["Ir", 15.39, -11.54, -3.85], ["Ir", 17.31, -9.62, -3.84], ["Ir", 19.23, -7.71, -3.84], ["Ir", 15.41, -13.4, -1.89], ["Ir", 17.32, -11.54, -1.92], ["Ir", 19.24, -9.62, -1.92], ["Ir", 11.56, -5.76, -9.61], ["Ir", 13.43, -3.82, -9.62], ["Ir", 15.39, -1.93, -9.62], ["Ir", 9.65, -9.63, -7.65], ["Ir", 11.55, -7.7, -7.68], ["Ir", 13.43, -5.78, -7.66], ["Ir", 15.39, -3.84, -7.68], ["Ir", 9.62, -11.55, -5.77], ["Ir", 11.56, -9.63, -5.75], ["Ir", 13.46, -7.7, -5.77], ["Ir", 15.38, -5.78, -5.77], ["Ir", 17.3, -3.86, -5.75], ["Ir", 9.62, -13.46, -3.85], ["Ir", 11.53, -11.53, -3.84], ["Ir", 13.46, -9.63, -3.85], ["Ir", 15.39, -7.7, -3.85], ["Ir", 17.31, -5.79, -3.84], ["Ir", 9.56, -15.33, -1.92], ["Ir", 11.55, -13.46, -1.92], ["Ir", 13.47, -11.54, -1.92], ["Ir", 15.39, -9.62, -1.93], ["Ir", 17.31, -7.7, -1.92], ["Ir", 15.38, -11.51, 0.02], ["Ir", 17.32, -9.62, 0.0], ["Ir", 19.23, -7.7, 0.01], ["Ir", 5.75, -7.67, -9.61], ["Ir", 7.68, -5.72, -9.55], ["Ir", 9.63, -3.83, -9.61], ["Ir", 5.74, -9.63, -7.65], ["Ir", 7.7, -7.67, -7.67], ["Ir", 9.63, -5.77, -7.69], ["Ir", 11.54, -3.84, -7.69], ["Ir", 13.46, -1.92, -7.7], ["Ir", 15.38, 0.0, -7.7], ["Ir", 5.78, -11.56, -5.75], ["Ir", 7.7, -9.62, -5.77], ["Ir", 9.62, -7.7, -5.76], ["Ir", 11.53, -5.78, -5.75], ["Ir", 13.46, -3.86, -5.77], ["Ir", 15.39, -1.94, -5.78], ["Ir", 7.69, -11.54, -3.85], ["Ir", 9.63, -9.63, -3.85], ["Ir", 11.54, -7.7, -3.84], ["Ir", 13.46, -5.78, -3.85], ["Ir", 15.39, -3.86, -3.85], ["Ir", 7.68, -13.44, -1.92], ["Ir", 9.62, -11.55, -1.92], ["Ir", 11.54, -9.62, -1.92], ["Ir", 13.46, -7.7, -1.92], ["Ir", 15.38, -5.78, -1.92], ["Ir", 17.31, -3.86, -1.92], ["Ir", 7.69, -15.38, 0.0], ["Ir", 9.62, -13.45, 0.0], ["Ir", 11.55, -11.54, 0.0], ["Ir", 13.47, -9.62, 0.0], ["Ir", 15.39, -7.7, 0.0], ["Ir", 17.31, -5.78, 0.0], ["Ir", 13.47, -11.54, 1.93], ["Ir", 15.37, -9.62, 1.91], ["Ir", 17.3, -7.7, 1.92], ["Ir", 3.84, -7.7, -7.69], ["Ir", 5.79, -5.77, -7.71], ["Ir", 7.7, -3.82, -7.68], ["Ir", 5.77, -7.71, -5.77], ["Ir", 7.7, -5.77, -5.76], ["Ir", 9.62, -3.85, -5.77], ["Ir", 11.54, -1.93, -5.78], ["Ir", 13.42, 0.0, -5.8], ["Ir", 5.78, -9.64, -3.84], ["Ir", 7.7, -7.71, -3.85], ["Ir", 9.63, -5.78, -3.85], ["Ir", 11.52, -3.87, -3.84], ["Ir", 13.43, -1.97, -3.85], ["Ir", 5.77, -11.55, -1.92], ["Ir", 7.7, -9.63, -1.92], ["Ir", 9.62, -7.7, -1.92], ["Ir", 11.54, -5.79, -1.92], ["Ir", 13.46, -3.87, -1.92], ["Ir", 15.37, -1.97, -1.89], ["Ir", 7.7, -11.54, 0.0], ["Ir", 9.62, -9.63, 0.0], ["Ir", 11.54, -7.7, 0.0], ["Ir", 13.46, -5.78, 0.0], ["Ir", 15.38, -3.88, 0.01], ["Ir", 7.7, -13.47, 1.92], ["Ir", 9.62, -11.55, 1.92], ["Ir", 11.54, -9.62, 1.92], ["Ir", 13.46, -7.7, 1.92], ["Ir", 15.39, -5.78, 1.92], ["Ir", 17.3, -3.85, 1.92], ["Ir", 13.47, -9.62, 3.84], ["Ir", 15.39, -7.7, 3.83], ["Ir", 17.29, -5.78, 3.83], ["Ir", 3.89, -5.79, -5.83], ["Ir", 5.77, -3.85, -5.78], ["Ir", 7.72, -1.94, -5.81], ["Ir", 3.88, -7.73, -3.84], ["Ir", 5.77, -5.78, -3.86], ["Ir", 7.7, -3.87, -3.86], ["Ir", 9.61, -1.94, -3.85], ["Ir", 11.54, -0.02, -3.85], ["Ir", 13.41, 1.94, -3.86], ["Ir", 5.78, -7.71, -1.92], ["Ir", 7.71, -5.81, -1.93], ["Ir", 9.61, -3.86, -1.92], ["Ir", 11.54, -1.97, -1.93], ["Ir", 13.4, -0.03, -1.89], ["Ir", 5.77, -9.63, 0.0], ["Ir", 7.7, -7.71, 0.0], ["Ir", 9.62, -5.78, 0.0], ["Ir", 11.53, -3.86, 0.0], ["Ir", 13.46, -1.95, 0.0], ["Ir", 15.37, -0.03, 0.0], ["Ir", 5.77, -11.53, 1.9], ["Ir", 7.7, -9.63, 1.92], ["Ir", 9.62, -7.7, 1.92], ["Ir", 11.54, -5.78, 1.92], ["Ir", 13.46, -3.86, 1.93], ["Ir", 15.39, -1.96, 1.93], ["Ir", 7.7, -11.54, 3.84], ["Ir", 9.62, -9.62, 3.83], ["Ir", 11.55, -7.7, 3.85], ["Ir", 13.46, -5.78, 3.85], ["Ir", 15.39, -3.86, 3.85], ["Ir", 13.5, -7.7, 5.74], ["Ir", 15.38, -5.75, 5.78], ["Ir", 17.3, -3.85, 5.75], ["Ir", 5.77, -13.45, 3.8], ["Ir", 3.87, -3.88, -3.91], ["Ir", 5.82, -1.93, -3.91], ["Ir", 7.71, -0.03, -3.91], ["Ir", 3.88, -5.8, -1.91], ["Ir", 5.82, -3.9, -1.93], ["Ir", 7.7, -1.93, -1.94], ["Ir", 9.64, -0.04, -1.93], ["Ir", 11.53, 1.92, -1.92], ["Ir", 13.45, 3.85, -1.93], ["Ir", 3.85, -7.71, 0.0], ["Ir", 5.79, -5.8, 0.01], ["Ir", 7.71, -3.87, 0.0], ["Ir", 9.61, -1.94, 0.0], ["Ir", 11.52, -0.04, -0.01], ["Ir", 13.46, 1.9, -0.01], ["Ir", 5.78, -7.71, 1.93], ["Ir", 7.71, -5.81, 1.92], ["Ir", 9.62, -3.86, 1.92], ["Ir", 11.54, -1.94, 1.93], ["Ir", 13.47, -0.06, 1.93], ["Ir", 5.77, -9.63, 3.84], ["Ir", 7.69, -7.69, 3.82], ["Ir", 9.62, -5.77, 3.84], ["Ir", 11.54, -3.84, 3.84], ["Ir", 13.46, -1.94, 3.86], ["Ir", 15.39, -0.02, 3.87], ["Ir", 5.73, -11.56, 5.72], ["Ir", 7.69, -9.6, 5.73], ["Ir", 9.59, -7.69, 5.73], ["Ir", 11.54, -5.74, 5.74], ["Ir", 13.47, -3.85, 5.77], ["Ir", 15.38, -1.93, 5.78], ["Ir", 13.49, -5.74, 7.7], ["Ir", 15.4, -3.82, 7.69], ["Ir", 1.88, -3.88, -1.91], ["Ir", 5.77, -0.03, -1.95], ["Ir", 3.84, -3.92, 0.01], ["Ir", 5.82, -1.94, 0.01], ["Ir", 7.69, -0.03, 0.03], ["Ir", 9.61, 1.93, 0.0], ["Ir", 11.55, 3.89, -0.03], ["Ir", 3.84, -5.8, 1.94], ["Ir", 5.82, -3.9, 1.93], ["Ir", 7.69, -1.96, 1.95], ["Ir", 9.59, -0.04, 1.93], ["Ir", 3.85, -7.7, 3.85], ["Ir", 5.77, -5.78, 3.85], ["Ir", 7.7, -3.86, 3.86], ["Ir", 9.61, -1.93, 3.85], ["Ir", 11.54, -0.04, 3.89], ["Ir", 5.77, -7.7, 5.77], ["Ir", 7.69, -5.75, 5.75], ["Ir", 9.62, -3.85, 5.77], ["Ir", 11.54, -1.94, 5.79], ["Ir", 5.73, -9.61, 7.67], ["Ir", 7.7, -7.65, 7.64], ["Ir", 9.59, -5.72, 7.69], ["Ir", 1.89, -1.91, 0.01], ["Ir", 5.81, 2.0, 0.03], ["Ir", 1.88, -3.9, 1.93], ["Ir", 5.81, 0.01, 1.95], ["Ir", 3.84, -3.91, 3.91], ["Ir", 3.85, -5.8, 5.8], ["Ir", 3.84, -7.68, 7.7], ["Ir", 7.7, -17.31, -1.92]]}, "run_times": ["relaxations with the learned potential PET-MAD, and not DFT, 4 runs (208 atoms): 32 to 61 s each on 4 vCPUs (AMD EPYC).", "PBEsol relaxation, in VASP, 4 runs (208 atoms): 1,807 to 2,953 s each on 32 vCPUs (AMD EPYC).", "r²SCAN single point with optical matrix elements, in VASP, 6 runs (208 atoms): 3,081 to 7,529 s each on 32 vCPUs (AMD EPYC, Intel Xeon).", "PBEsol single point with optical matrix elements, in VASP, 6 runs (208 atoms): 2,370 to 6,679 s each on 32 vCPUs (AMD EPYC).", "LDA single point with optical matrix elements, in VASP, 6 runs (208 atoms): 1,721 to 8,367 s each on 32 vCPUs (AMD EPYC, Intel Xeon)."]}